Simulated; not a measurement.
{"formula": "Ba2HfS4", "space_group": "I4/mmm", "property": "quasiparticle band gap", "method": {"name": "G₀W₀ from r²SCAN, without phonons or spin–orbit coupling, but for the values that name the coupling", "program": "dft", "known_error": "In our tests on nine chalcogenides, nitrides and silicides of early transition metals, G₀W₀ from r²SCAN missed the measured gap by 0.15 eV on average, and was usually too wide."}, "notes": ["For the gap with spin–orbit coupling, each band edge is moved as the coupling moves it in r²SCAN.", "Excitons absorb light below this gap: by some tens of meV in a covalent semiconductor, by up to several tenths of an eV in an oxide, and by 1 to 4 eV where molecular ions or separate groups, such as NO₂⁻ or VO₄³⁻, hold them.", "The DFT code gives the quasiparticle levels, and our own scripts extrapolate them in plane waves and k-points and interpolate them onto a denser mesh of k-points.", "Coordinates of k are in the reciprocal axes of the conventional cell."], "structure": {"cell": {"a": 4.924, "c": 15.735}, "sites": [["Ba", "4e", 0, 0, 0.3579], ["Hf", "2a", 0, 0, 0], ["S", "4c", 0, 0.5, 0], ["S", "4e", 0, 0, 0.1626]], "relaxed_in": "r²SCAN+rVV10", "starting_structure": "a calculated one from the Materials Project"}, "values": {"band_gap_eV": 2.09, "gap_type": "indirect", "valence_top_at": "zone-boundary point k = (0.5, 0.5, 0)", "conduction_bottom_at": "Γ", "least_direct_gap_eV": 2.27, "least_direct_gap_at": "Γ", "numerical_error_eV": 0.06, "quasiparticle_weight_at_valence_top": 0.75, "quasiparticle_weight_at_conduction_bottom": 0.79, "gap_between_the_same_states_in_r²SCAN_eV": 1.15, "gap_between_the_same_states_with_bare_exchange_eV": 7.9, "band_gap_with_spin_orbit_eV": 2.08, "least_direct_gap_with_spin_orbit_eV": 2.2}, "ground_state": {"method": "r²SCAN+rVV10", "program": "dft", "energy_above_hull_meV_per_atom": 1, "band_gap_eV": 1.14, "band_gap_with_spin_orbit_eV": 1.13, "magnetic_order": "none"}, "notes_on_the_results": {"notes": ["G₀W₀ starts from r²SCAN without rVV10, whose gap on this structure is 1.15 eV.", "On 75 k-points, with the screening and the empty bands cut off at 100 eV, G₀W₀'s gap is an unconverged 2.01 eV. Extrapolating the mesh, from 32 and 75 points, changes that by +0.02 eV. Extrapolating the basis, by runs with harder PAW files and cutoffs of up to 260 eV on a coarser mesh, and by a remainder that is fitted to higher cutoffs in small cells, changes it by +0.06 eV. An edge lies between the mesh's points, where the correction is interpolated. The numerical error is about ±0.06 eV, mostly from the basis.", "Spin–orbit coupling changes r²SCAN's gap by under 0.02 eV."]}, "run_times": {"this_property": ["G₀W₀@r²SCAN quasiparticle energies with their ground state, 4 runs (7 atoms): from 19 s (16 k-points, 468 bands, 100 eV screening cutoff) to 72 s (16 k-points, 953 bands, 165 eV screening cutoff) on 4 vCPUs (AMD EPYC), summing to 2.5 min.", "G₀W₀@r²SCAN quasiparticle energies with their ground state, 2 runs (7 atoms): 19 s (75 k-points, 468 bands, 100 eV screening cutoff) and 54 s (16 k-points, 1,851 bands, 260 eV screening cutoff) on 16 vCPUs (AMD EPYC).", "r²SCAN+rVV10 single point with band energies, 2 runs (7 atoms, 75 k-points): 7 s (bands at 15 k-points) and 7 s (bands at 1 k-point) on 4 vCPUs (AMD EPYC).", "r²SCAN single point, 2 runs (7 atoms): 8 s (243 k-points) and 9 s (75 k-points) on 4 vCPUs (AMD EPYC).", "r²SCAN single point with band energies, 4 runs (7 atoms, 75 k-points): from 7 s (bands at 11 k-points) to 13 s (bands at 39 k-points) on 4 vCPUs (AMD EPYC), summing to 35 s.", "r²SCAN+SOC single point with band energies (7 atoms, 75 k-points, with a search for the band edges over many further k-points): 11 s on 16 vCPUs (AMD EPYC).", "r²SCAN single point with band energies (7 atoms, 75 k-points, bands at 1 k-point): 7 s on 4 vCPUs (AMD EPYC).", "Together these used 37 vCPU-minutes."]}}